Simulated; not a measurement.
{"formula": "Ag2SnTe2S", "space_group": "Cmc2_1", "property": "point defect", "of": {"defect": "Ag on Sn's site"}, "method": {"name": "r²SCAN+rVV10 supercell at one k-point, searched from several starting structures in PBEsol, corrected for its size, and set against HSE06's band edges", "program": "VASP 6.6.1, with our DFT code for the band edges and the permittivity, and pydefect 0.10.1 for the correction"}, "notes": ["The remaining notes are on the crystal's structure and ground state.", "r²SCAN+rVV10 puts Cu's and Ag's filled d levels too high, so such a compound's gap is typically 0.6 to 1.1 eV too narrow, and can close."], "caution": "Some of these results are doubtful; see the notes after them.", "values": {"host_band_gap_eV": 0.59, "stable_charges": [0, -1, -2], "further_charges_may_be_stable": true, "transition_levels": [{"charges": "0/-1", "above_valence_band_eV": 0.03, "below_conduction_band_eV": 0.56, "kind": "probably a shallow acceptor"}, {"charges": "-1/-2", "above_valence_band_eV": 0.37, "below_conduction_band_eV": 0.22}], "formation_energy_with_fermi_level_at_valence_band_top_eV": {"0": 1.54, "-1": 1.57, "-2": 1.94, "-3": 3.04}, "formation_energy_with_fermi_level_in_mid_gap_eV": 1.28, "growth_for_these_energies": {"favours_the_defect": "most", "chemical_potentials_from_elements_at_0_K_eV": {"Ag": -0.12, "Sn": -0.71}, "in_equilibrium_with": ["the phases into which the crystal would decompose, in its place", "elemental Te", "solid Ag₂Te from the Materials Project", "solid AgSnTe₂ (structure by analogy)"]}, "unpaired_electrons": {"0": 3, "-1": 2, "-2": 1}}, "structure": {"cell": {"a": 13.343, "b": 7.507, "c": 7.085}, "sites": [["Ag", "8b", 0.1448, 0.1743, 0], ["Sn", "4a", 0, 0.3425, 0.4975], ["Te", "8b", 0.1694, 0.1762, 0.6142], ["S", "4a", 0, 0.3503, 0.1368]], "relaxed_in": "r²SCAN+rVV10", "starting_structure": "a calculated one from the Alexandria database"}, "ground_state": {"method": "r²SCAN+rVV10", "program": "our DFT code", "energy_above_hull_meV_per_atom": 72, "magnetic_order": "none"}, "notes_on_the_results": {"notes": ["Charges from +3 to −3 were calculated, in a supercell of 48 atoms whose images lie 10.3 Å apart. There, at one mean-value k-point, away from Γ, VASP relaxed 24 defect structures with PBEsol, and then, with r²SCAN+rVV10, the best at each charge that the defect held. A relaxation stops, often at its first step in the second functional, once it is predicted to gain under 4 meV more in the first or 8 meV in the second, and that gain is counted. One that runs out of steps may have up to 50 meV left. The size correction (after Kumagai and Oba) uses a static permittivity of 12.3 to 13.9 by axis, from our DFT code's perturbation theory with r²SCAN. That functional gives this crystal a direct gap of only 0.28 eV, so the permittivity is a rough one, from a coarse k-mesh that avoids the points of high symmetry.", "Aligned by the mean electrostatic potential, HSE06's valence-band top lies 0.30 eV below r²SCAN+rVV10's, and its conduction-band bottom 0.14 eV above r²SCAN+rVV10's, whose gap is 0.15 eV with the supercell's settings. These values leave out spin–orbit coupling, which narrows the ground state's gap by 0.04 eV. Unless it is said below, a deep level stays put while those edges move, so its depth changes by that edge's shift.", "At a charge of 0 and −1 the hole has a wide orbital made of the band's own states, so that hole's energy is counted from the valence-band top, and moves with it from r²SCAN to HSE06.", "At a charge of −2, with one unpaired electron and 60% of the atoms' spin on two Te and one Ag, it has 2 S at 2.47 to 2.54 Å and 2 Te at 2.74 Å, where Sn had 2 S at 2.51 to 2.56 Å and 2 Te at 2.71 Å, and lies 0.3 Å off the site. At a charge of −1, with two unpaired electrons and 43% of the atoms' spin on two Te and one Ag, it has 2 S at 2.50 Å and 2 Te at 2.73 Å, where Sn had 2 S at 2.51 to 2.56 Å and 2 Te at 2.71 Å. At a charge of 0, with three unpaired electrons and 36% of the atoms' spin on two Te and one Ag, it has 2 S at 2.50 Å and 2 Te at 2.73 Å, where Sn had 2 S at 2.51 to 2.56 Å and 2 Te at 2.71 Å.", "These energies put the crystal 72 meV per atom above its competing phases of other formulas, so it is taken as level with them, which narrows the chemical potentials' range or fixes them.", "The following capture's numbers are only for information, and aren't settled, since a carrier has a wide orbital, which so small a cell confines. At a charge of −2 the defect can capture a hole from the valence-band top, which frees 0.37 eV. The atoms then move, by 3.1 amu^½ Å in mass-weighted distance, and give 0.05 eV to phonons, so the emission peaks at 0.31 eV. Of that relaxation, 0.03 eV is the correction for the cell's size, mostly for the ions' polarisation beyond it. The motion and its forces are only those within the cell. They relax too little within the cell for the phonons' energy to be told from noise, but by a classical estimate the band is 0.12 eV wide at half its height at 300 K. As it came, that energy is 21 meV, for a Huang–Rhys factor of 2.5, which is only for information. The two states' parabolas cross 0.47 eV up, which is the classical barrier to capture without light. Any error in HSE06's gap passes into these energies.", "Where Ag has a partly filled d or f shell, its levels are less sure, since r²SCAN misplaces such a shell. That near the conduction-band bottom, and at so high a charge, (−1/−2) may not lie in the gap at all, given the error of the correction for the cell's size.", "The closed shell at a charge of −3 didn't come out stable, but may be, since in r²SCAN the size correction and the valence-band top's move to HSE06's come to over two thirds of its level's height.", "With the Fermi level at the valence-band top, the formation energy is 1.98 eV at a charge of +2 and 1.70 eV at +1. By these runs those charges are never stable, and in a larger cell the defect may not keep them.", "No growth is in equilibrium with so unstable a crystal. Its own atoms' chemical potentials are on average 0.07 eV higher than those that are used, and one element's may be many times that, which would shift the formation energies, but not the levels.", "The level (0/−1) is probably shallow, since nearly all of its depth is the correction for the cell's size. Each charge's spin was chosen at a k-point that splits degenerate levels, and in PBEsol unless another came close there, so a higher one may be the true one. Only the nearest neighbours are listed, so longer bonds may be left out."], "on_the_method": {"known_error": "This sort of defect wasn't checked systematically, but donors' levels deeper than 0.1 eV were 0.4 eV from measured ones on average, and anion vacancies' 0.6 eV; formation energies were 0.5 eV off for Schottky and Frenkel pairs, nearly all in halides, and a like calculation of neutral oxygen vacancies was 0.8 eV off."}}, "run_times": {"this_property": ["Our DFT code, r²SCAN single point, 2 runs (12 atoms): 15 s (36 k-points) and 29 s (120 k-points) on 4 vCPUs (AMD EPYC).", "Our DFT code, r²SCAN single point with band energies (12 atoms, 72 k-points, bands at 85 k-points): 23 s on 16 vCPUs (AMD EPYC).", "Our DFT code, r²SCAN single point with band energies, 2 runs (12 atoms, 72 k-points): 23 s (bands at 4 k-points) and 27 s (bands at 12 k-points) on 4 vCPUs (AMD EPYC).", "Our DFT code, HSE06 single point with band energies, 2 runs (12 atoms, 48 k-points): 3.9 min (bands at 3 k-points) and 4.5 min (bands at 4 k-points) on 16 vCPUs (AMD EPYC).", "Our DFT code, HSE06 single point (12 atoms, 48 k-points): 3.8 min on 16 vCPUs (AMD EPYC).", "Our DFT code, r²SCAN single point with band energies (12 atoms, 64 k-points, bands at 4 k-points): 20 s on 4 vCPUs (AMD EPYC).", "Our DFT code, r²SCAN DFPT permittivity and Born charges with their ground state (12 atoms, 3×3×3 k-mesh): 4.3 min on 16 vCPUs (AMD EPYC).", "Our DFT code, r²SCAN DFPT Γ-point phonons with their ground state (12 atoms, 3×3×3 k-mesh): 34 min on 16 vCPUs (AMD EPYC).", "pydefect, finite-size charge corrections, 28 runs: 2 to 3 s each on 4 vCPUs, summing to 74 s.", "Its runs, timed or not, include those on the perfect crystal, and any on an element, but not those behind its hull of competing phases."]}}